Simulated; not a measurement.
{"formula": "TlCuZrSe3", "space_group": "Cmcm", "property": "band gap under pressure", "method": {"name": "r²SCAN, from cells of slightly less and more volume with the shape and atoms relaxed, at 0 K", "program": "dft", "known_error": "In our tests of r²SCAN on nine mostly stiff crystals without moments, the gap's dE/d ln V was on average 1.0 eV from the measured one and its dE/dP 7 meV per GPa, though a soft crystal's error per GPa can be many times that."}, "notes": ["The slopes leave out spin–orbit coupling, which can change them.", "The remaining notes are on the crystal's structure and ground state.", "r²SCAN puts Cu's and Ag's filled d levels too high, so such a compound's gap is typically 0.6 to 1.1 eV too narrow, and can close."], "caution": "Some of these results are doubtful; see the notes after them.", "values": {"gap_slope_with_pressure_meV_per_GPa": 1.8, "gap_slope_with_log_volume_eV": -0.07, "least_direct_gap_slope_with_log_volume_eV": -0.07, "hydrostatic_bulk_modulus_GPa": 37.9}, "structure": {"cell": {"a": 3.872, "b": 14.686, "c": 10.185}, "sites": [["Tl", "4c", 0, 0.2509, 0.25], ["Cu", "4c", 0, 0.5356, 0.25], ["Zr", "4a", 0, 0, 0], ["Se", "4c", 0, 0.9341, 0.25], ["Se", "8f", 0, 0.3749, 0.552]], "relaxed_in": "r²SCAN", "starting_structure": "a calculated one from the Materials Project"}, "ground_state": {"method": "r²SCAN", "program": "dft", "energy_above_hull_meV_per_atom": 0, "band_gap_eV": 0.54, "band_gap_with_spin_orbit_eV": 0.5, "magnetic_order": "none"}, "notes_on_the_results": {"notes": ["With 2% less and more volume (steps of 0.02 in ln V), and the shape and atoms relaxed, the pressure changes by +0.80 and −0.72 GPa, which is a bulk modulus of 37.9 GPa. Each 1% of volume changes a by 0.22%, b by 0.60% and c by 0.18%.", "The r²SCAN gap changes by +2 meV when squeezed and by −1 meV when stretched, so dE/d ln V is −0.07 eV and dE/dP is 1.8 meV per GPa.", "The least direct gap changes by +1 meV when squeezed and by −1 meV when stretched, so its dE/d ln V is −0.07 eV and its dE/dP is 1.8 meV per GPa.", "A slope of under 1 eV in the volume is within the method's error, so even its sign is unsure."]}, "run_times": {"this_property": ["r²SCAN relaxation in a fixed cell, 6 runs (12 atoms, 144 k-points): from 11 s (1 step) to 20 s (4 steps) on 16 vCPUs (AMD EPYC), summing to 97 s.", "r²SCAN single point with band energies (12 atoms, 96 k-points, bands at 26 k-points): 21 s on 4 vCPUs (AMD EPYC).", "r²SCAN single point with band energies, 2 runs (12 atoms, 96 k-points, bands at 54 k-points): 10 s each on 16 vCPUs (AMD EPYC).", "Together these used 33 vCPU-minutes."]}}